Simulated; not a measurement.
{"formula": "BaPb2Se3", "space_group": "Immm", "property": "refractive index and optical absorption", "method": {"name": "r²SCAN+rVV10 by independent particles, moved to HSE06's gap, without excitons, local fields, phonons or spin–orbit coupling", "program": "dft", "known_error": "In our tests on 54 crystals with direct gaps over 1.2 eV, it missed the refractive index measured below the gap by 3% on average, while Abbe numbers were about a quarter too high, and absorption near the edge was often only half the measured."}, "notes": ["If p, d or f levels of Pb form a band edge, spin–orbit coupling mixes them, which can shrink the spread between polarisations.", "The onsets share the error of HSE06's gap. In our tests on 56 compounds of Tl, Pb or Bi, HSE06 without spin–orbit coupling missed the measured gap by 0.5 eV on average, and was usually too wide.", "Coordinates of k are in the reciprocal axes of the conventional cell.", "The remaining notes are on the crystal's structure and ground state.", "Without spin–orbit coupling, the gap in r²SCAN+rVV10 of a compound of Pb, Bi or Po can be far wider than the real one, as it is in PbTe and Bi₂Te₃.", "With spin–orbit coupling a gap in r²SCAN+rVV10 is usually too narrow, so it needn't be nearer the real one than the gap without."], "caution": "Some of these results are doubtful; see the notes after them.", "structure": {"cell": {"a": 4.444, "b": 6.312, "c": 13.39}, "sites": [["Ba", "2a", 0, 0, 0], ["Pb", "4i", 0, 0, 0.3337], ["Se", "2d", 0.5, 0, 0.5], ["Se", "4j", 0.5, 0, 0.1764]], "relaxed_in": "r²SCAN+rVV10", "starting_structure": "a calculated one from the Alexandria database"}, "values": {"refractive_index_at_long_wavelengths": 3.17, "electronic_permittivity": 10.0, "refractive_index_at_589_nm": 4.2, "refractive_index_at_589_nm_by_polarisation": {"along a": 3.74, "along b": 5.03, "along c": 3.71}, "birefringence_at_long_wavelengths": 0.232, "birefringence_at_589_nm": 1.326, "abbe_number": null, "onset_of_direct_absorption_at_1_per_μm_eV": 2.08, "onset_above_band_gap_eV": 0.13, "onset_of_direct_absorption_at_10_per_μm_eV": 2.18, "direct_absorption_at_589_nm_per_μm": 2.2, "efficiency_of_an_ideal_solar_cell_0.5_μm_thick_by_direct_absorption_percent": 19.7}, "ground_state": {"method": "r²SCAN+rVV10", "program": "dft", "energy_above_hull_meV_per_atom": 17, "magnetic_order": "none"}, "notes_on_the_results": {"notes": ["Every transition is moved up by 0.24 eV, which makes the least direct gap 2.05 eV, as in HSE06. The band gap in HSE06 is 1.95 eV, and without phonons nothing is absorbed between the two.", "The transition across r²SCAN+rVV10's least direct gap, at a point near k = (0, 0.58, 0.06), is allowed: its Kane energy 2|p|²/m is 1.49 eV, as a mean over polarisations (0.00 along a, 1.9 along b and 2.6 along c). Another strong transition lies only 0.09 eV higher, and isn't counted.", "Some polarisation reaches 1 per μm at 2.07 eV, and at 2.33 eV all of them do, a spread of 0.26 eV. By axis, it is first reached at 2.33 eV along a, 2.07 eV along b and 2.07 eV along c.", "Up to 9 eV, the mean ε₂, smoothed by 0.1 eV, has a peak of 21 at 3.3 eV.", "Light of 589 nm lies above the direct gap, so the index there is the real part of a complex one, which we haven't tested and which can change fast with the wavelength. The mean index rises by 0.6191 from 656 to 486 nm, for an Abbe number of 5.2, which doesn't count, since the crystal absorbs at or near those wavelengths.", "Sunlight (AM1.5G) offers 15.6 mA/cm² above the band gap of 1.95 eV, of which a film 500 nm thick on a mirror, with no reflection at its front, absorbs 13.0 by direct transitions. With only the radiative loss of a perfect absorber with that gap, a film's efficiency would be 19.7%.", "Spin–orbit coupling, which is left out, narrows the least direct gap by 0.81 eV, and may move the onsets by as much. The absorption at 589 nm could then be much stronger. A solar cell's efficiency could be far from this one."]}, "run_times": {"this_property": ["HSE06 single point with band energies (6 atoms, 48 k-points, bands at 6 k-points): 24 s on 16 vCPUs (AMD EPYC).", "r²SCAN+rVV10 single point with independent-particle optics (6 atoms, 120 k-points, 60-point k-mesh for the optics, 82 bands, k·p interpolation between the k-points): 26 s on 4 vCPUs (AMD EPYC).", "r²SCAN+rVV10 single point with independent-particle optics (6 atoms, 120 k-points, 1 k-point for the optics, 18 empty bands): 18 s on 4 vCPUs (AMD EPYC).", "Together these used 9.3 vCPU-minutes."]}}